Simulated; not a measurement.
{"formula": "Ba", "space_group": "Im-3m", "property": "relaxed structure and ground state", "method": {"name": "HSEsol", "program": "dft", "in_general": "The crystal is relaxed with density functional theory in a plane-wave PAW code, using HSEsol, a hybrid of PBEsol with a quarter of exact exchange at short range, with spin. DFT starts from a learned potential's guess (PET-MAD or PET-OMat) where that lies near the starting structure, and from the starting structure too where the guess goes far. A few collinear magnetic orders are tried wherever a moment survives, and the relaxation keeps the starting symmetry unless such an order lowers it. All this is at 0 K, for perfectly ordered crystals, without zero-point energy, spin–orbit coupling, a Hubbard U or long-range dispersion forces. Here r²SCAN relaxes each crystal first and searches its magnetic orders. HSEsol then relaxes it again on a coarser k-mesh, and its energy is corrected to the usual mesh by the change that r²SCAN shows between the two. In HSE06, where we tested it, that leaves an error of about 2 meV per atom in an insulator, and up to 20 in a metal. Where both functionals give a crystal no moments and a gap of over 0.15 eV, and r²SCAN shows that the coarser mesh displaces its structure, that is corrected in the same way.", "caveats": ["HSEsol keeps HSE06's screening length, which HSE06's authors chose partly by its agreement with 13 solids' measured band gaps."]}, "notes": ["HSEsol began from r²SCAN's result, and ran on a coarser k-mesh. Its energy is corrected to the usual mesh by the change that r²SCAN shows between the two, which in a metal leaves it uncertain by 5 to 20 meV per atom."], "structure": {"cell": {"a": 5.014}, "sites": [["Ba", "2a", 0, 0, 0]], "relaxed_in": "HSEsol", "starting_structure": "a measured one from the Crystallography Open Database", "before_relaxation": {"space_group": "Im-3m", "cell": {"a": 5.025}, "sites": [["Ba", "2a", 0, 0, 0]]}}, "values": {"volume_Å3_per_atom": 63.03, "density_g_per_cm3": 3.62, "formation_energy_eV_per_atom": 0.0, "band_gap_eV": 0.0, "magnetic_order": "none"}, "measured": ["Measured at 300 K: a = 5.025 Å (Wyckoff, Crystal Structures, volume 1, 1963; COD 9008529). The relaxed volume is 0.7% smaller."], "notes_on_the_results": {"notes": ["Relaxed Ba: space group Im-3m, 1 atom in the primitive cell, 63.03 Å³ per atom, 3.62 g/cm³", "Neighbours: Ba has 14 Ba (8 at 4.34 and 6 at 5.01 Å).", "Formation energy: 0.000 eV per atom, from bcc Ba (space group Im-3m).", "Magnetism: no moments.", "r²SCAN had relaxed the crystal to 65.05 Å³ per atom.", "Band gap (HSEsol): none, so it is a metal."]}, "run_times": {"this_calculation": ["r²SCAN single point, 3 runs (1 atom): from 1 s (15×15×15 k-mesh) to 3 s (6×6×6 k-mesh, spin-polarised) on 4 vCPUs, summing to 5 s.", "r²SCAN relaxation, 2 runs (1 atom): 9 s (15×15×15 k-mesh, 4 steps) and 10 s (12×12×12 k-mesh, 6 steps) on 4 vCPUs (Intel Xeon).", "HSEsol relaxation (1 atom, 9×9×9 k-mesh, 4 steps): 56 s on 16 vCPUs (AMD EPYC).", "Together these used 17 vCPU-minutes."]}}